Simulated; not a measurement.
{"formula": "Sr2Ag15Zn2", "space_group": "R-3m", "property": "orbital make-up of the electronic states", "method": {"name": "r²SCAN, with Löwdin's projections of the states", "program": "our DFT code", "known_error": "In our tests on 61 crystals, our DFT code and VASP agreed within 0.05 eV on a centre and 1 point on a share nine times in ten, but another choice of orbitals often changes a share by 10 to 60% of itself, and typically moves a centre by 0.1 eV, or by 0.3 for an early metal's d and 0.7 for a metal's p."}, "notes": ["Our DFT code projects the states on free atoms' orbitals, made orthogonal by Löwdin's method, and our own script averages over energy, so counts and shares are approximate.", "A shell's centre is the mean energy of the middle 80% of its filled states, over all its element's atoms, and its marks are the means around their 10% and 90% points. Its count includes its share of the bonds, so a formally empty shell has one too.", "In our tests against measurement (in arXiv:1505.05245 and arXiv:2007.11150), r²SCAN put the d states of Zn and Cd 1.6 to 3.2 eV too high.", "Energies are from the Fermi level, and states are counted down to −12 eV, or −17 for Zn 3d. A shell may have gaps between its marks, so its centre is a mean and needn't be a level. Weight in a distant band can pull a mark far out, and the centre too.", "Densities of states are of both spins, and are converged to about 5%, except beside narrow peaks and in dips. Those at the Fermi level are averaged over about 0.1 eV, so beside a steep edge they take in its tail.", "The empty d shell of Sr is projected on for the shares, and not for the counts.", "The d shell of Sr is wide enough to take in part of the neighbours' states, so its weight at the Fermi level can be too high."], "caution": "Some of these results are doubtful; see the notes after them.", "structure": {"cell": {"a": 9.623, "c": 14.123}, "sites": [["Sr", "6c", 0, 0, 0.3416], ["Ag", "9d", 0.5, 0, 0.5], ["Ag", "18f", 0.2993, 0, 0], ["Ag", "18h", 0.1658, 0.8342, 0.1791], ["Zn", "6c", 0, 0, 0.0936]], "relaxed_in": "r²SCAN", "starting_structure": "a calculated one from the Alexandria database"}, "values": {"filled_shells": {"Ag 4d": {"electrons_per_atom": 9.9, "centre_eV": -4.89, "lower_mark_eV": -6.2, "upper_mark_eV": -3.7}, "Zn 3d": {"electrons_per_atom": 10.0, "centre_eV": -7.54, "lower_mark_eV": -7.7, "upper_mark_eV": -7.2}}, "states_at_the_fermi_level_per_eV_per_atom": 0.33, "mean_states_per_eV_per_atom_in_ranges_from_the_fermi_level": {"−1.5 to 0 eV": 0.27, "−0.3 to 0 eV": 0.29, "0 to 0.3 eV": 0.34, "0 to 1.5 eV": 0.38}, "shares_at_the_fermi_level_percent": {"Sr 4d": 15, "Ag 4d": 10, "the rest": 75}, "states_at_the_fermi_level_per_eV_per_atom_of_its_element": {"Sr 4d": 0.48, "Ag 4d": 0.041, "Zn 3d": 0.004}}, "ground_state": {"method": "r²SCAN", "program": "our DFT code", "energy_above_hull_meV_per_atom": 43, "magnetic_order": "none"}, "notes_on_the_results": {"notes": ["Within 1.5 eV of the Fermi level the density of states, per eV and atom and averaged over about 0.1 eV, is highest (0.44) at +1.15 eV. Within 1.5 eV of the Fermi level it is lowest (0.22) at −1.45 eV.", "The rest of the states lies in shells that aren't named, such as most elements' outer s, or in no orbital, as between the atoms. At the Fermi level it is so large that the named shells are a poor description. Most metals' empty p shells aren't projected on, so their neighbours' counts and shares take in part of that weight."]}, "run_times": {"this_property": ["Our DFT code, r²SCAN single point with density of states, 2 runs (19 atoms, 5×5×5 k-mesh, 9×9×9 k-mesh for the density of states): 57 to 90 s each on 16 vCPUs (Intel Xeon).", "Of these, the runs added for the analysis of the shells (methods run: r²SCAN) used 15 vCPU-minutes.", "Of these, the runs added for the analysis of the Fermi level (methods run: r²SCAN) used 24 vCPU-minutes.", "A calculation may also rest on runs that weren't added for it."]}}